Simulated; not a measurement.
{"formula": "NaHg2UCl6", "space_group": "Fm-3m", "property": "refractive index and optical absorption", "method": {"name": "r²SCAN+U by independent particles, moved to HSE06's gap, without excitons, local fields, phonons or spin–orbit coupling", "program": "dft", "known_error": "We have no test on magnets, and in our tests on 54 other crystals with direct gaps over 1.2 eV, it missed the refractive index measured below the gap by 3% on average."}, "notes": ["Spin–orbit coupling, which is left out, splits a partly filled f shell, and may change the gap and this spectrum markedly.", "The onsets share the error of HSE06's gap. We have no test on such magnets, and in our tests on four magnetic dioxides of actinides HSE06 missed the measured gap by 0.3 eV on average.", "The remaining notes are on the crystal's structure and ground state.", "The ground state's moments on uranium are the spins alone, without the orbital moments that spin–orbit coupling brings. The real moments on uranium, and their order, may be quite different, or they may vanish.", "In our tests on UO₂, CeO₂ and CeF₃, the gap in r²SCAN+U was about 1 to 3 eV too narrow (against the measured gaps in Chen and Kaltsoyannis, J. Phys. Chem. C 126, 11426, 2022; Lukens et al., Chemical Science, 2023; and Itoh et al., Journal of Luminescence, 2009).", "r²SCAN+U can choose the wrong magnetic order, or give one to a crystal that really has none."], "caution": "Some of these results are doubtful; see the notes after them.", "values": {"refractive_index_at_long_wavelengths": 1.97, "electronic_permittivity": 3.89, "refractive_index_at_589_nm": 1.9, "abbe_number": null, "onset_of_direct_absorption_at_1_per_μm_eV": 1.38, "onset_above_band_gap_eV": 0.09, "onset_of_direct_absorption_at_10_per_μm_eV": 3.36, "direct_absorption_at_589_nm_per_μm": 0.61, "efficiency_of_an_ideal_solar_cell_0.5_μm_thick_by_direct_absorption_percent": 23.5}, "structure": {"cell": {"a": 10.811}, "sites": [["Na", "4a", 0, 0, 0], ["Hg", "8c", 0.25, 0.25, 0.25], ["U", "4b", 0.5, 0.5, 0.5], ["Cl", "24e", 0.2654, 0, 0]], "relaxed_in": "r²SCAN+U (U = 1 eV on uranium)", "starting_structure": "a calculated one from the Alexandria database"}, "ground_state": {"method": "r²SCAN+U", "program": "dft", "energy_above_hull_meV_per_atom": 152, "magnetic_order": "ferromagnetic", "kind_of_order_is_decided_in_this_method": false}, "notes_on_the_results": {"notes": ["Every transition is moved up by 0.62 eV, which makes the least direct gap 1.38 eV, as in HSE06. The band gap in HSE06 is 1.29 eV, and without a phonon or the flip of a spin nothing is absorbed between the two.", "The transition across r²SCAN+U's least direct gap, at X, is forbidden or nearly so: its Kane energy 2|p|²/m is under 0.01 eV. No transition at that point up to 3.0 eV higher has a mean Kane energy of 1 eV.", "Up to 8 eV, the mean ε₂, smoothed by 0.1 eV, has 7 peaks, of which the lowest in energy and the most prominent are 1.6 at 1.5 eV, 2.1 at 3.9 eV, 4.0 at 5.8 eV and 6.2 at 7.3 eV.", "Light of 589 nm lies above the direct gap, so the index there is the real part of a complex one, which we haven't tested and which can change fast with the wavelength. The index rises by 0.1372 from 656 to 486 nm, for an Abbe number of 6.6, which doesn't count, since the crystal absorbs at or near those wavelengths.", "Sunlight (AM1.5G) offers 36.1 mA/cm² above the band gap of 1.29 eV, of which a film 500 nm thick on a mirror, with no reflection at its front, absorbs 26.0 by direct transitions. With only the radiative loss of a perfect absorber with that gap, a film's efficiency would be 23.5%.", "In a magnet one shift for all transitions is crude, and those within an ion's own shell, which colour many such crystals, are missing. With uranium, spin–orbit coupling could lower the edge by anything from almost nothing to about 1.2 eV, and no value from this spectrum is corrected for that. If p, d or f levels of Hg and uranium form a band edge, spin–orbit coupling mixes them, which can brighten a weak or forbidden transition, though not one that parity forbids. r²SCAN+U misplaces the f levels of uranium, so the transitions from or to them are unreliable.", "The remaining notes are on the crystal's structure and ground state.", "The magnetic order is undecided, since the lowest states are too close to rank with confidence. The spins lie 7.6 Å or more apart and hardly couple, so they would be paramagnetic at all but the lowest temperatures.", "The gap depends on the order: in r²SCAN+U and on the same k-points, another state, with opposed spins and no net moment, has a gap that is 0.05 eV wider."]}, "run_times": {"this_property": ["HSE06 single point with band energies, 3 runs (10 atoms, 3×3×3 k-mesh, spin-polarised): from 67 s (bands at 1 k-point) to 89 s (bands at 3 k-points) on 16 vCPUs (Intel Xeon), summing to 3.8 min.", "PBEsol+U single point, 2 runs (10 atoms, 2×2×2 k-mesh, spin-polarised): 7 to 9 s each on 4 vCPUs (Intel Xeon).", "PBEsol+U search for the lowest filling of the orbitals (10 atoms, 2×2×2 k-mesh, spin-polarised, light settings): 1.7 min on 4 vCPUs (Intel Xeon).", "r²SCAN+U single point with independent-particle optics, 2 runs (10 atoms, 128 k-points, spin-polarised): 44 s (1 k-point for the optics, 29 empty bands) and 21 min (68 empty bands, k·p interpolation between the k-points) on 4 vCPUs (Intel Xeon).", "Together these used 2.6 vCPU-hours."]}}